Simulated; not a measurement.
{"formula": "NbBr5", "space_group": "P-1", "property": "relaxed structure and ground state", "method": {"name": "r²SCAN+D4", "program": "dft", "in_general": "The crystal is relaxed with density functional theory in a plane-wave PAW code, using r²SCAN+D4, with spin. That is r²SCAN, a meta-GGA functional, with the D4 correction for dispersion forces. DFT starts from a learned potential's guess (PET-MAD or PET-OMat) where that lies near the starting structure, and from the starting structure too where the guess goes far. A few collinear magnetic orders are tried wherever a moment survives, and the relaxation keeps the starting symmetry unless such an order lowers it. All this is at 0 K, for perfectly ordered crystals, without zero-point energy, spin–orbit coupling or a Hubbard U. D4 adds an attraction between pairs of atoms, whose strength goes by their elements, their numbers of neighbours and their estimated charges, and a term for triples. For many elements the pairs' strength can change abruptly with the number of neighbours, which put steps of up to 40 meV per atom in the energies of their measured crystals as we scaled the cells. Such steps turned up with Be, Na, Mg, K, Ca, Cr, Mn, Fe, Co, Ni, Rb, Sr, Tc, Ru, Pd, In, Sn, Cs, Ba, Eu, Re, Os, Tl and Pb, though seldom with some of them. Smaller ones, of up to about 7 meV per atom, also turned up with some of the other elements, most often Mo and W."}, "values": {"volume_Å3_per_atom": 31.75, "density_g_per_cm3": 4.29, "formation_energy_eV_per_atom": -1.022, "band_gap_eV": 1.8, "least_direct_gap_eV": 1.87, "magnetic_order": "none"}, "structure": {"cell": {"a": 6.575, "b": 7.154, "c": 9.716, "alpha": 109, "beta": 90.94, "gamma": 116.12}, "sites": [["Nb", "2i", 0.1061, 0.221, 0.2226], ["Br", "2i", 0.0758, 0.8155, 0.5658], ["Br", "2i", 0.122, 0.619, 0.8518], ["Br", "2i", 0.2437, 0.1847, 0.9555], ["Br", "2i", 0.307, 0.0069, 0.2478], ["Br", "2i", 0.4501, 0.5806, 0.3322]], "relaxed_in": "r²SCAN+D4", "starting_structure": "a measured one from the Crystallography Open Database", "before_relaxation": {"space_group": "P-1", "cell": {"a": 6.461, "b": 7.031, "c": 9.584, "alpha": 108.84, "beta": 90.89, "gamma": 116.16}, "sites": [["Nb", "2i", 0.1066, 0.2225, 0.2237], ["Br", "2i", 0.0778, 0.815, 0.5637], ["Br", "2i", 0.1233, 0.6183, 0.8526], ["Br", "2i", 0.2479, 0.1873, 0.9552], ["Br", "2i", 0.3074, 0.0057, 0.2482], ["Br", "2i", 0.4542, 0.5844, 0.3336]]}}, "measured": ["Measured at 215 K: a = 6.461 Å, b = 7.031 Å, c = 9.584 Å, α = 108.84°, β = 90.89° and γ = 116.16° (Tragl and Meyer, Zeitschrift für Kristallographie - New Crystal Structures 222, 161, 2007; COD 8102968). The relaxed volume is 4.9% larger. In the measured cell, the relaxed fractional coordinates put every atom within 0.03 Å of its measured place."], "notes_on_the_results": {"notes": ["Relaxed NbBr₅: space group P-1, 12 atoms in the primitive cell, 31.75 Å³ per atom, 4.29 g/cm³", "Neighbours: Nb has 6 Br at 2.43 to 2.73 Å [NbBr₆ octahedron, uneven bonds, angles 79 to 102°]. Br1 has 1 Nb at 2.43 Å. Br2 has 1 Nb at 2.47 Å. Br3 has 2 Nb at 2.73 Å (101° apart). Br4 has 1 Nb at 2.48 Å. Br5 has 1 Nb at 2.43 Å.", "The strongest bonds, judged by their lengths, form separate Nb₂Br₁₀ groups, and the shortest contact between those is Br–Br at 3.75 Å.", "Formation energy: −1.022 eV per atom, from bcc Nb (space group Im-3m) and solid Br₂ (space group Cmce).", "Magnetism: no moments survive from a start with parallel spins.", "Band gap (r²SCAN+D4): 1.80 eV, indirect, from a point near k = (0.16, −0.19, 0.08) to a point near k = (0.28, 0.2, −0.34). The least direct gap is 1.87 eV, at a point near k = (0.21, −0.19, 0.08). Here k is in the reciprocal axes of the conventional cell."]}, "run_times": {"this_calculation": ["r²SCAN+D4 single point (12 atoms, 24 k-points, spin-polarised): 20 s on 4 vCPUs (AMD EPYC).", "r²SCAN+D4 relaxation, 2 runs (12 atoms): 10 s (24 k-points, 6 steps) and 10 s (120 k-points, 2 steps) on 16 vCPUs (AMD EPYC).", "r²SCAN+D4 single point with band energies, 3 runs (12 atoms, 32 k-points): from 5 s (bands at 45 k-points) to 17 s (bands at 118 k-points) on 16 vCPUs, summing to 28 s.", "Together these used 14 vCPU-minutes."]}}